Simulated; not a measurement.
{"formula": "NH4VO(PO4)·H2O", "space_group": "P2_1", "property": "phonon spectrum", "method": {"name": "harmonic phonons by finite displacements in r²SCAN+U+rVV10", "program": "The DFT code for the forces and phonopy 4.13 for the dynamical matrices, with our own scripts for the force constants, their interpolation and the sums", "known_error": "In our tests of r²SCAN on magnetic insulators, mostly with a U, the highest optical frequency at Γ, without any longitudinal shift, was typically 1% from the measured one and at worst 35% (17 crystals), and the entropy, which lacks the spins' part, up to 22% too low (4). Those tests had phonopy's usual interpolation, and not this one, which hasn't been tested against measurement. It's least sure for the softest sound waves, which it can make too stiff or too soft, and so for the displacements, above all in layers, chains or molecules."}, "notes": ["The force constants are from frozen waves at 8 distinct wavevectors, on a superlattice that is at least 9 Å across. One further wave was calculated apart, and the interpolation doesn't use it.", "The LO–TO splitting is from Born charges and ε∞ found by perturbation theory with PBEsol+U, on the crystal as relaxed in PBEsol+U, with a U of 2.4 eV on V, so the longitudinal modes and the highest frequency are less sure than the rest.", "The optical frequencies at Γ are without the shift of the longitudinal modes.", "The sums over the modes are given whether or not the crystal survives to each temperature, and leave out anharmonicity, thermal expansion and the spins' part.", "An instability between the calculated wavevectors could be missed, as could a weak one to a uniform strain.", "The Debye temperature is that of a Debye spectrum with the same mean frequency, and can lie far from the usual one, which rests on the sound waves.", "Wavevectors q are in the reciprocal axes of the conventional cell.", "The remaining notes are on the crystal's structure and ground state.", "r²SCAN+U+rVV10 can choose the wrong magnetic order, or give one to a crystal that really has none.", "A U can give moments to a compound with one d electron that really has none, as it does the metal SrVO₃, and VO₂, whose ions really pair."], "caution": "Some of these results are doubtful; see the notes after them.", "values": {"has_imaginary_modes": false, "highest_frequency_cm-1": 3570, "optical_frequencies_at_gamma_cm-1": [73, 89, 112, 120, 134, 143, 146, 155, 166, 186, 201, 203, 213, 215, 226, 237, 244, 248, 254, 262, 275, 294, 299, 301, 318, 324, 333, 336, 344, 365, 382, 404, 407, 413, 417, 422, 462, 466, 473, 487, 499, 516, 537, 551, 558, 591, 597, 656, 668, 698, 709, 858, 860, 889, 905, 962, 967, 973, 1002, 1027, 1039, 1156, 1183, 1444, 1447, 1457, 1460, 1530, 1531, 1597, 1615, 1727, 1733, 1736, 1742, 3004, 3014, 3178, 3186, 3211, 3215, 3305, 3326, 3529, 3531, 3536, 3537], "highest_longitudinal_frequency_at_gamma_cm-1": 3570, "frequencies_at_zone_boundary_cm-1": {"q = (1/2, 0, 1/2)": [30, 46, 68, 77, 103, 122, 129, 134, 135, 148, 156, 173, 187, 189, 209, 214, 224, 225, 232, 234, 254, 256, 265, 282, 285, 296, 308, 316, 326, 329, 337, 357, 377, 378, 407, 408, 411, 418, 420, 459, 459, 473, 488, 505, 520, 534, 562, 563, 600, 601, 657, 665, 695, 725, 858, 861, 881, 934, 964, 969, 1009, 1015, 1034, 1042, 1148, 1200, 1444, 1450, 1458, 1461, 1531, 1532, 1599, 1611, 1727, 1733, 1736, 1741, 3007, 3013, 3177, 3187, 3207, 3232, 3306, 3370, 3531, 3534, 3539, 3542], "q = (0, 0, 1/2)": [31, 35, 43, 60, 92, 110, 124, 136, 145, 151, 160, 161, 181, 194, 194, 204, 223, 229, 242, 252, 255, 259, 266, 274, 292, 301, 301, 312, 323, 337, 341, 357, 372, 375, 394, 395, 419, 430, 435, 458, 471, 472, 489, 497, 517, 540, 559, 562, 591, 599, 667, 672, 700, 718, 858, 860, 889, 941, 963, 969, 977, 1006, 1028, 1038, 1181, 1195, 1443, 1449, 1457, 1460, 1530, 1538, 1597, 1615, 1727, 1733, 1736, 1742, 3004, 3027, 3178, 3191, 3211, 3231, 3305, 3326, 3530, 3532, 3537, 3539], "q = (1/2, 0, 0)": [43, 44, 67, 84, 107, 120, 121, 142, 145, 149, 150, 166, 188, 199, 207, 211, 223, 223, 232, 235, 253, 256, 265, 275, 287, 293, 305, 323, 325, 331, 343, 344, 377, 382, 395, 397, 414, 426, 437, 452, 464, 475, 489, 500, 517, 541, 556, 571, 590, 594, 665, 666, 698, 745, 859, 861, 889, 916, 964, 965, 998, 1011, 1028, 1040, 1172, 1205, 1444, 1448, 1458, 1460, 1531, 1533, 1599, 1611, 1727, 1734, 1736, 1742, 3007, 3013, 3178, 3187, 3209, 3226, 3306, 3357, 3530, 3534, 3540, 3546], "q = (0, 1/2, 1/2)": [77, 77, 89, 89, 117, 117, 141, 141, 169, 169, 177, 177, 192, 192, 210, 210, 231, 231, 240, 240, 251, 251, 265, 265, 283, 283, 300, 300, 325, 325, 347, 347, 372, 372, 401, 401, 409, 409, 446, 446, 479, 479, 502, 502, 523, 523, 564, 564, 613, 613, 668, 668, 705, 705, 858, 858, 888, 888, 962, 962, 977, 977, 1093, 1093, 1152, 1152, 1440, 1440, 1473, 1473, 1526, 1526, 1607, 1607, 1723, 1723, 1745, 1745, 3029, 3029, 3197, 3197, 3208, 3208, 3315, 3315, 3527, 3527, 3544, 3544], "q = (0, 1/2, 0)": [80, 80, 98, 98, 122, 122, 143, 143, 167, 167, 178, 178, 191, 191, 197, 197, 230, 230, 240, 240, 248, 248, 266, 266, 289, 289, 298, 298, 323, 323, 352, 352, 368, 368, 401, 401, 418, 418, 446, 446, 473, 473, 506, 506, 525, 525, 559, 559, 611, 611, 673, 673, 701, 701, 859, 859, 888, 888, 963, 963, 975, 975, 1095, 1095, 1151, 1151, 1440, 1440, 1473, 1473, 1526, 1526, 1607, 1607, 1723, 1723, 1745, 1745, 3030, 3030, 3197, 3197, 3208, 3208, 3315, 3315, 3527, 3527, 3544, 3544], "q = (1/2, 1/2, 0)": [88, 88, 106, 106, 134, 134, 135, 135, 176, 176, 182, 182, 197, 197, 205, 205, 228, 228, 236, 236, 252, 252, 260, 260, 274, 274, 302, 302, 320, 320, 352, 352, 370, 370, 405, 405, 408, 408, 443, 443, 474, 474, 500, 500, 523, 523, 565, 565, 608, 608, 671, 671, 708, 708, 859, 859, 888, 888, 965, 965, 974, 974, 1092, 1092, 1153, 1153, 1439, 1439, 1472, 1472, 1525, 1525, 1605, 1605, 1723, 1723, 1745, 1745, 3028, 3028, 3192, 3192, 3214, 3214, 3317, 3317, 3527, 3527, 3546, 3546], "q = (1/2, 1/2, 1/2)": [89, 89, 113, 113, 127, 127, 147, 147, 166, 166, 185, 185, 197, 197, 204, 204, 210, 210, 246, 246, 252, 252, 258, 258, 273, 273, 299, 299, 332, 332, 348, 348, 373, 373, 399, 399, 416, 416, 442, 442, 478, 478, 501, 501, 525, 525, 559, 559, 608, 608, 672, 672, 704, 704, 859, 859, 887, 887, 963, 963, 977, 977, 1094, 1094, 1152, 1152, 1440, 1440, 1472, 1472, 1526, 1526, 1605, 1605, 1723, 1723, 1745, 1745, 3028, 3028, 3192, 3192, 3214, 3214, 3317, 3317, 3527, 3527, 3546, 3546]}, "dispersion_cm-1": {"(ζ, 0, 0)": {"ζ = 0": [0, 0, 0, 73, 89, 112, 120, 134, 143, 146, 156, 166, 186, 201, 207, 215, 215, 230, 237, 245, 248, 262, 271, 277, 296, 299, 314, 318, 325, 333, 336, 344, 365, 384, 404, 408, 413, 422, 422, 462, 467, 473, 487, 502, 516, 542, 551, 564, 591, 597, 666, 668, 698, 757, 857, 870, 889, 906, 962, 967, 1002, 1008, 1027, 1039, 1183, 1209, 1444, 1451, 1457, 1472, 1530, 1533, 1597, 1615, 1727, 1736, 1736, 1746, 3004, 3016, 3178, 3188, 3211, 3216, 3305, 3387, 3529, 3536, 3537, 3567], "ζ = 1/4*": [24, 32, 68, 73, 89, 111, 127, 133, 146, 149, 156, 167, 185, 201, 212, 213, 218, 219, 234, 241, 249, 260, 268, 281, 288, 298, 305, 322, 325, 333, 340, 345, 371, 384, 397, 404, 412, 422, 433, 457, 466, 474, 488, 501, 517, 541, 553, 568, 590, 596, 666, 667, 698, 751, 858, 865, 889, 911, 963, 966, 1000, 1009, 1027, 1039, 1178, 1207, 1444, 1450, 1458, 1466, 1530, 1533, 1598, 1613, 1727, 1734, 1737, 1744, 3005, 3015, 3177, 3187, 3209, 3221, 3306, 3373, 3530, 3535, 3538, 3556], "ζ = 1/2": [43, 44, 67, 84, 107, 120, 121, 142, 145, 149, 150, 166, 188, 199, 207, 211, 223, 223, 232, 235, 253, 256, 265, 275, 287, 293, 305, 323, 325, 331, 343, 344, 377, 382, 395, 397, 414, 426, 437, 452, 464, 475, 489, 500, 517, 541, 556, 571, 590, 594, 665, 666, 698, 745, 859, 861, 889, 916, 964, 965, 998, 1011, 1028, 1040, 1172, 1205, 1444, 1448, 1458, 1460, 1531, 1533, 1599, 1611, 1727, 1734, 1736, 1742, 3007, 3013, 3178, 3187, 3209, 3226, 3306, 3357, 3530, 3534, 3540, 3546]}, "(0, ζ, 0)": {"ζ = 0": [0, 0, 0, 73, 89, 112, 123, 134, 143, 147, 155, 169, 186, 202, 203, 213, 216, 226, 238, 244, 253, 254, 262, 275, 294, 301, 303, 324, 325, 336, 336, 359, 365, 382, 407, 408, 413, 417, 435, 463, 466, 473, 499, 509, 517, 537, 558, 562, 591, 599, 656, 693, 700, 709, 858, 860, 891, 905, 964, 967, 973, 1002, 1039, 1093, 1156, 1188, 1445, 1447, 1460, 1463, 1530, 1531, 1599, 1615, 1728, 1733, 1738, 1742, 3014, 3028, 3186, 3192, 3211, 3215, 3313, 3326, 3531, 3532, 3536, 3547], "ζ = 1/4*": [42, 57, 74, 99, 115, 124, 129, 143, 154, 157, 174, 177, 187, 192, 197, 210, 216, 230, 233, 238, 246, 250, 264, 270, 285, 299, 302, 312, 323, 331, 345, 353, 371, 374, 397, 406, 419, 424, 441, 454, 469, 474, 504, 506, 522, 528, 552, 564, 598, 611, 661, 686, 701, 705, 857, 860, 887, 898, 964, 964, 969, 992, 1066, 1096, 1150, 1174, 1442, 1443, 1465, 1469, 1528, 1528, 1602, 1613, 1726, 1727, 1740, 1745, 3022, 3030, 3189, 3196, 3209, 3212, 3314, 3319, 3527, 3530, 3540, 3547], "ζ = 1/2": [80, 80, 98, 98, 122, 122, 143, 143, 167, 167, 178, 178, 191, 191, 197, 197, 230, 230, 240, 240, 248, 248, 266, 266, 289, 289, 298, 298, 323, 323, 352, 352, 368, 368, 401, 401, 418, 418, 446, 446, 473, 473, 506, 506, 525, 525, 559, 559, 611, 611, 673, 673, 701, 701, 859, 859, 888, 888, 963, 963, 975, 975, 1095, 1095, 1151, 1151, 1440, 1440, 1473, 1473, 1526, 1526, 1607, 1607, 1723, 1723, 1745, 1745, 3030, 3030, 3197, 3197, 3208, 3208, 3315, 3315, 3527, 3527, 3544, 3544]}, "(0, 0, ζ)": {"ζ = 0": [0, 0, 0, 73, 89, 113, 120, 134, 144, 146, 156, 166, 186, 201, 204, 215, 221, 233, 237, 248, 253, 255, 262, 275, 294, 299, 305, 318, 324, 333, 338, 344, 365, 384, 404, 409, 413, 418, 422, 462, 471, 474, 487, 500, 516, 542, 551, 566, 595, 597, 668, 672, 698, 718, 857, 860, 889, 938, 962, 971, 977, 1002, 1027, 1039, 1183, 1198, 1444, 1447, 1457, 1461, 1530, 1546, 1597, 1615, 1727, 1733, 1736, 1742, 3004, 3025, 3178, 3191, 3211, 3242, 3305, 3326, 3529, 3532, 3537, 3540], "ζ = 1/4*": [19, 23, 29, 68, 91, 110, 124, 136, 145, 150, 154, 162, 183, 195, 205, 211, 222, 226, 239, 248, 256, 261, 263, 275, 293, 300, 303, 314, 323, 336, 338, 353, 367, 379, 397, 402, 415, 424, 431, 460, 471, 473, 488, 498, 517, 541, 555, 565, 593, 598, 668, 672, 699, 718, 857, 860, 889, 939, 963, 970, 977, 1004, 1027, 1038, 1182, 1197, 1443, 1448, 1457, 1461, 1529, 1542, 1597, 1615, 1727, 1733, 1736, 1742, 3004, 3026, 3178, 3191, 3211, 3237, 3305, 3326, 3530, 3532, 3537, 3539], "ζ = 1/2": [31, 35, 43, 60, 92, 110, 124, 136, 145, 151, 160, 161, 181, 194, 194, 204, 223, 229, 242, 252, 255, 259, 266, 274, 292, 301, 301, 312, 323, 337, 341, 357, 372, 375, 394, 395, 419, 430, 435, 458, 471, 472, 489, 497, 517, 540, 559, 562, 591, 599, 667, 672, 700, 718, 858, 860, 889, 941, 963, 969, 977, 1006, 1028, 1038, 1181, 1195, 1443, 1449, 1457, 1460, 1530, 1538, 1597, 1615, 1727, 1733, 1736, 1742, 3004, 3027, 3178, 3191, 3211, 3231, 3305, 3326, 3530, 3532, 3537, 3539]}}, "density_of_states": {"bin_width_cm-1": 200, "percent_of_modes": [16, 23, 15, 6, 8, 5, 0, 7, 6, 0, 0, 0, 0, 0, 0, 4, 4, 4]}, "mean_frequency_cm-1": 985, "mean_frequency_by_element_cm-1": {"N": 633, "H": 1712, "V": 346, "P": 631, "O": 482}, "debye_temperature_of_the_mean_frequency_K": 1890, "widest_gap_cm-1": 1257, "branch_groups": [{"branches": 32, "range_cm-1": [0, 359], "kinetic_energy_percent": {"O": 56, "N": 14, "H": 13, "V": 11}}, {"branches": 2, "range_cm-1": [365, 384], "kinetic_energy_percent": {"O": 67, "V": 16, "H": 12}}, {"branches": 8, "range_cm-1": [393, 480], "kinetic_energy_percent": {"H": 46, "O": 36, "V": 13}}, {"branches": 2, "range_cm-1": [487, 509], "kinetic_energy_percent": {"O": 79}}, {"branches": 4, "range_cm-1": [516, 578], "kinetic_energy_percent": {"O": 48, "H": 38, "P": 11}}, {"branches": 2, "range_cm-1": [590, 615], "kinetic_energy_percent": {"O": 66, "H": 15, "P": 12}}, {"branches": 4, "range_cm-1": [656, 756], "kinetic_energy_percent": {"H": 45, "O": 40, "P": 12}}, {"branches": 2, "range_cm-1": [856, 871], "kinetic_energy_percent": {"H": 79, "O": 16}}, {"branches": 2, "range_cm-1": [881, 945], "kinetic_energy_percent": {"O": 62, "P": 21, "H": 16}}, {"branches": 6, "range_cm-1": [959, 1098], "kinetic_energy_percent": {"O": 74, "P": 16}}, {"branches": 2, "range_cm-1": [1146, 1219], "kinetic_energy_percent": {"O": 56, "P": 42}}, {"branches": 4, "range_cm-1": [1439, 1474], "kinetic_energy_percent": {"H": 87, "N": 12}}, {"branches": 2, "range_cm-1": [1525, 1546], "kinetic_energy_percent": {"H": 88, "N": 12}}, {"branches": 2, "range_cm-1": [1597, 1615], "kinetic_energy_percent": {"H": 93}}, {"branches": 4, "range_cm-1": [1723, 1747], "kinetic_energy_percent": {"H": 100}}, {"branches": 2, "range_cm-1": [3004, 3031], "kinetic_energy_percent": {"H": 93}}, {"branches": 2, "range_cm-1": [3177, 3198], "kinetic_energy_percent": {"H": 95}}, {"branches": 2, "range_cm-1": [3207, 3247], "kinetic_energy_percent": {"H": 93}}, {"branches": 2, "range_cm-1": [3304, 3398], "kinetic_energy_percent": {"H": 94}}, {"branches": 4, "range_cm-1": [3526, 3570], "kinetic_energy_percent": {"H": 93}}], "zero_point_energy_meV_per_atom": 183.2, "vibrational_free_energy_meV_per_atom": {"50 K": 183, "100 K": 182, "200 K": 177, "298 K": 166, "600 K": 110, "1000 K": -5}, "vibrational_entropy_J_per_K_mol_atoms": {"50 K": 0.8, "100 K": 2.9, "200 K": 7.9, "298 K": 12.3, "600 K": 22.8, "1000 K": 32.4}, "isochoric_heat_capacity_J_per_K_mol_atoms": {"50 K": 1.6, "100 K": 4.8, "200 K": 9.6, "298 K": 12.6, "600 K": 17.3, "1000 K": 20.3}, "isochoric_specific_heat_at_298_K_J_per_g_K": 0.952, "mean_on_site_force_constant_N_per_m": {"N": 1022, "H": 256, "V": 549, "P": 999, "O": 373}, "rms_displacement_along_one_axis_at_298_K_Å": {"N": 0.134, "H": 0.195, "V": 0.101, "P": 0.101, "O": 0.125}, "rms_displacement_along_one_axis_at_0_K_Å": {"N": 0.073, "H": 0.145, "V": 0.043, "P": 0.044, "O": 0.064}, "rms_displacement_by_axis_at_298_K_Å": {"N": {"a": 0.124, "b": 0.135, "c": 0.137}, "H": {"a": 0.188, "b": 0.188, "c": 0.206}, "V": {"a": 0.088, "b": 0.087, "c": 0.116}, "P": {"a": 0.099, "b": 0.085, "c": 0.111}, "O": {"a": 0.116, "b": 0.11, "c": 0.14}}}, "structure": {"cell": {"a": 7.666, "b": 4.715, "c": 8.42, "beta": 117.31}, "sites": [["N", "2a", 0.1391, 0, -0.1332], ["H", "2a", 0.0676, 0.0411, 0.419], ["H", "2a", 0.0128, 0.9752, 0.7514], ["H", "2a", 0.1316, 0.18, -0.0665], ["H", "2a", 0.1573, 0.8212, -0.0542], ["H", "2a", 0.243, 0.9339, 0.3807], ["H", "2a", 0.2566, 0.0206, 0.8392], ["V", "2a", 0.3534, 0.4099, 0.5885], ["P", "2a", 0.3867, 0.4648, 0.2198], ["O", "2a", 0.1915, 0.5098, 0.0603], ["O", "2a", 0.1812, 0.1007, 0.4019], ["O", "2a", 0.155, 0.5457, 0.5769], ["O", "2a", 0.3923, 0.5987, 0.396], ["O", "2a", 0.4371, 0.1483, 0.2463], ["O", "2a", 0.4418, 0.133, 0.7852]], "relaxed_in": "r²SCAN+U+rVV10 (U = 1 eV on V)", "starting_structure": "a measured one from the Crystallography Open Database"}, "ground_state": {"method": "r²SCAN+U+rVV10", "program": "dft", "energy_above_hull_meV_per_atom": 19, "magnetic_order": "ferromagnetic", "kind_of_order_is_decided_in_this_method": false}, "notes_on_the_results": {"notes": ["For the interpolation, each force constant, apart from the dipoles' part, which is summed by Ewald's method, is shared among its pair's periodic images, with weights that fall as the seventh power of their distance, and the shares are then adjusted to meet Born and Huang's conditions of rotational invariance and zero stress. That leaves the modes at the superlattice's own wavevectors as they were calculated.", "Calculated apart, the lowest mode is 28 cm⁻¹ at q = (0, 1/6, 1/2), where the interpolation gives 32.", "The zone's boundary is listed only where a wave doubles the cell. The softest mode there has 49% of its kinetic energy on O, 27% on V and 16% on P.", "The displacements are rough, since they rest on long waves that slide layers, chains or molecules past one another.", "The forces are those of its calculated ferromagnetic order at 0 K.", "The dispersion's lines are in the reciprocal axes of the conventional cell, and run from Γ up to the wave that doubles the primitive cell. A point with * is interpolated, which is least sure for the lowest branches, and can make a real mode imaginary, or an imaginary one real. At ζ = 0 the longitudinal modes have their shift for that direction. On a superlattice under 10 Å across, a low mode with * can be off by half or more, as one was in our test of HfVGe.", "The remaining notes are on the crystal's structure and ground state.", "The crystal's relaxation moved far from the starting structure.", "Its cell's a ends 13% longer than in the measured structure from which it began, which is beyond the usual error.", "The magnetic order is undecided, since the lowest states are too close to rank with confidence."]}, "run_times": {"this_property": ["r²SCAN+U+rVV10 single point, 452 runs (spin-polarised): from 16 s (30 atoms, 96 k-points) to 6.0 min (180 atoms, 16 k-points) on 16 vCPUs, summing to 11 h.", "PBEsol+U single point, 2 runs (30 atoms, 45 k-points, spin-polarised): 18 to 28 s each on 4 vCPUs.", "PBEsol+U search for the lowest filling of the orbitals (30 atoms, 12 k-points, spin-polarised, light settings): 21 s on 4 vCPUs (Intel Xeon).", "PBEsol+U relaxation, 3 runs (30 atoms, spin-polarised): from 10 s (36 k-points, 2 steps) to 41 s (45 k-points, 14 steps) on 16 vCPUs (AMD EPYC), summing to 82 s.", "PBEsol+U single point with band energies, 2 runs (30 atoms, 140 k-points, spin-polarised): 40 s (bands at 66 k-points) and 49 s (bands at 94 k-points) on 16 vCPUs.", "PBEsol+U DFPT permittivity and Born charges with their ground state (30 atoms, 50 k-points, further k-points of its own for the field's response, spin-polarised): 51 s on 16 vCPUs (Intel Xeon).", "phonopy, phonon spectrum and thermal properties from given force constants (30 atoms): 18 s on 4 vCPUs (AMD EPYC).", "phonopy, phonon spectrum and thermal properties from given force constants (30 atoms): 1.9 min on 1 vCPU (Intel Xeon).", "phonopy, phonon density of states from given force constants (30 atoms): 37 s on 1 vCPU (Intel Xeon).", "phonopy, phonon dispersion from given force constants (30 atoms): 2 s on 1 vCPU (Intel Xeon).", "Together these used 175 vCPU-hours."]}}